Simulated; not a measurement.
{"formula": "C7H10O4S2", "space_group": "Cc", "property": "spin–orbit splittings at the band edges", "method": {"name": "r²SCAN with spin–orbit coupling", "program": "dft", "known_error": "In our tests on 11 semiconductors with no atom heavier than tellurium, r²SCAN's split-off energies were typically 5% under the measured ones (in Carrier and Wei, arXiv:cond-mat/0403409), while its gaps are usually too narrow, and its spin splittings have had only one test against measurement (Sakano et al., arXiv:1205.3005)."}, "notes": ["The bands, and so the gap, were made self-consistent with spin–orbit coupling, with no atom moved.", "Coordinates of k are in the reciprocal axes of the conventional cell.", "The remaining notes are on the crystal's structure and ground state.", "In a crystal of molecules, the gap in r²SCAN+rVV10 was typically 35 to 45% narrower than by G₀W₀ in our tests."], "values": {"r²SCAN_gap_without_the_coupling_eV": 3.27, "r²SCAN_gap_with_the_coupling_eV": 3.27, "valence_top_at": "near k = (0.04, 0.54, 0)", "conduction_bottom_at": "zone-boundary point k = (1, 0, 0)", "valence_spin_splitting_meV": 3, "conduction_spin_splitting_meV": 0, "conduction_spin_splitting_coefficient_α_eV_Å": "under 0.05"}, "structure": {"cell": {"a": 13.131, "b": 7.3, "c": 9.786, "beta": 100.77}, "sites": [["C", "4a", 0, 0.0284, 0], ["C", "4a", 0.06, 0.1191, 0.5882], ["C", "4a", 0.1467, 0.3877, 0.2148], ["C", "4a", 0.2742, 0.3976, 0.0758], ["C", "4a", 0.303, 0.1118, 0.9484], ["C", "4a", 0.3549, 0.2837, 0.0213], ["C", "4a", 0.362, 0.0621, 0.4597], ["H", "4a", 0.0474, 0.1031, 0.9382], ["H", "4a", 0.1022, 0.2081, 0.5287], ["H", "4a", 0.0822, 0.418, 0.1306], ["H", "4a", 0.1141, 0.0615, 0.6758], ["H", "4a", 0.1228, 0.2918, 0.2873], ["H", "4a", 0.1761, 0.5143, 0.2665], ["H", "4a", 0.32, 0.1641, 0.3902], ["H", "4a", 0.3741, 0.1118, 0.5673], ["H", "4a", 0.4387, 0.036, 0.4352], ["H", "4a", 0.4622, 0.378, 0.5619], ["O", "4a", 0.2154, 0.13, 0.8825], ["O", "4a", 0.2276, 0.2965, 0.1588], ["O", "4a", 0.2566, 0.4425, 0.5488], ["O", "4a", 0.4503, 0.2812, 0.8], ["S", "4a", 0.3983, 0.4178, 0.8773], ["S", "4a", 0.4657, 0.2471, 0.1613]], "relaxed_in": "r²SCAN+rVV10", "starting_structure": "a measured one from the Crystallography Open Database"}, "ground_state": {"method": "r²SCAN+rVV10", "program": "dft", "energy_above_hull_meV_per_atom": 241, "magnetic_order": "none"}, "notes_on_the_results": {"notes": ["Without the coupling, neither edge is a threefold level that lies clear of the other bands, so no split-off energy is given.", "Spins at the valence edge: the band's two branches lie 3.0 meV apart. The edge is a valley away from the k-points at which time reversal makes them meet, so it has no linear coefficient.", "Spins at the conduction edge: the band's two branches lie within 1 meV of each other. Near the zone-boundary point k = (1, 0, 0) they have no splitting that is linear in k, or one with a coefficient under 0.05 eV Å.", "The remaining notes are on the crystal's structure and ground state.", "Its volume ends 6% smaller than in the measured structure from which it began. The calculation leaves out thermal and zero-point expansion."]}, "run_times": {"this_property": ["r²SCAN single point, 2 runs (46 atoms): 6 s (30 k-points) and 15 s (90 k-points) on 16 vCPUs (AMD EPYC).", "r²SCAN single point with band energies, 2 runs (46 atoms, 30 k-points): 16 s (bands at 29 k-points) and 19 s (bands at 66 k-points) on 16 vCPUs (AMD EPYC).", "r²SCAN+SOC single point with band energies (46 atoms, 30 k-points, with a search for the band edges over many further k-points): 65 s on 16 vCPUs (AMD EPYC).", "Together these used 32 vCPU-minutes."]}}